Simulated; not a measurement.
{"formula": "K2Pb(OH)6", "space_group": "R-3", "property": "band gap", "method": {"name": "HSE06, without phonons or spin–orbit coupling, but for the values that name the coupling", "program": "dft", "known_error": "In our tests on 150 semiconductors to which it gave 1 to 4 eV, HSE06 missed the measured gap by 0.3 eV on average, and was up to about 1 eV too narrow in ionic ones."}, "notes": ["The change that spin–orbit coupling makes to the gap is from HSE06 made self-consistent with it."], "structure": {"cell": {"a": 6.641, "c": 12.839}, "sites": [["K", "6c", 0, 0, 0.2875], ["Pb", "3a", 0, 0, 0], ["O", "18f", 0.0293, 0.4472, 0.762], ["H", "18f", 0.0018, 0.449, 0.1953]], "relaxed_in": "r²SCAN", "starting_structure": "a calculated one from the Materials Project"}, "values": {"band_gap_eV": 3.79, "gap_type": "direct", "valence_top_at": "Γ", "conduction_bottom_at": "Γ", "least_direct_gap_eV": 3.79, "band_gap_with_spin_orbit_eV": 3.8, "least_direct_gap_with_spin_orbit_eV": 3.8}, "ground_state": {"method": "r²SCAN", "program": "dft", "energy_above_hull_meV_per_atom": 0, "band_gap_eV": 2.81, "band_gap_with_spin_orbit_eV": 2.82, "magnetic_order": "none"}, "run_times": {"this_property": ["HSE06 single point, 2 runs (15 atoms): 8 s (3×3×3 k-mesh) and 12 s (4×4×4 k-mesh) on 16 vCPUs (AMD EPYC).", "HSE06+SOC single point (15 atoms, 3×3×3 k-mesh): 25 s on 16 vCPUs (AMD EPYC).", "Together these used 12 vCPU-minutes."]}}